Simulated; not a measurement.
{"formula": "Pd5AlSe", "space_group": "P4/mmm", "property": "relaxed structure and formation energy", "method": {"name": "r²SCAN", "program": "dft", "known_error": "On alloys and other crystals with few anions or none in our tests, it missed measured formation enthalpies by 0.05 eV per atom and volumes by 1.5% on average. Its competing phases and elements may have used any of our builds. Put on one zero, their energies agreed within 0.13 meV per atom in nine of ten, but about one magnetic run in fifty ended in another state."}, "notes": ["A learned potential took the relaxation's first steps, and DFT finished it. No distortion of lower symmetry was looked for, except any that an order of spins or orbitals brings, so the crystal may be unstable against one.", "The hull is built from a list of measured and predicted phases of these elements, in the same method. Most of those were relaxed by a learned potential and then loosely by DFT, which in a few left the potential's cell as it was.", "In our tests the cohesive energies of 22 transition metals missed by 0.4 eV per atom on average, and a compound carries its elements' errors in proportion.", "The states at the Fermi level are averaged over about 0.1 eV.", "A label such as Pd1 counts that element's sites, in the structure's order.", "The formation energy is relative to fcc Pd (ferromagnetic in r²SCAN, unlike the real metal; the moments lower that metal by about 10 meV per Pd atom), fcc Al and trigonal Se.", "Our list of phases has no other structure of this formula, so none was compared."], "structure": {"cell": {"a": 3.983, "c": 6.949}, "sites": [["Pd", "1a", 0, 0, 0], ["Pd", "4i", 0, 0.5, 0.2647], ["Al", "1c", 0.5, 0.5, 0], ["Se", "1b", 0, 0, 0.5]], "relaxed_in": "r²SCAN", "before_relaxation": {"source": "a guess, made by putting other elements into another crystal's structure, and relaxing or resizing it with learned potentials", "space_group": "P4/mmm", "cell": {"a": 3.975, "c": 6.98}, "sites": [["Pd", "1a", 0, 0, 0], ["Pd", "4i", 0, 0.5, 0.2657], ["Al", "1c", 0.5, 0.5, 0], ["Se", "1b", 0, 0, 0.5]]}}, "values": {"formation_energy_eV_per_atom": -0.483, "energy_above_hull_meV_per_atom": 14, "cohesive_energy_eV_per_atom": 4.29, "band_gap_eV": 0.0, "states_at_fermi_level_per_eV_per_atom": 0.52, "unenhanced_sommerfeld_coefficient_mJ_per_K2_per_mol_of_atoms": 1.22, "density_g_per_cm3": 9.61, "volume_Å3_per_atom": 15.75, "magnetic_order": "none", "dimensions_of_bonding": 3, "is_polar": false, "nearest_neighbours_Å": {"Pd–Se": 2.58, "Pd–Al": 2.71, "Pd–Pd": 2.71}, "neighbours": {"Pd1": "8 Pd at 2.71 Å and 4 Al at 2.82 Å [cuboctahedron]", "Pd2": "2 Se at 2.58 Å, 7 Pd (2 at 2.71, 4 at 2.82 and 1 at 3.27 Å) and 2 Al at 2.71 Å", "Al": "12 Pd (8 at 2.71 and 4 at 2.82 Å) [cuboctahedron]", "Se": "8 Pd at 2.58 Å [SePd₈ cube]"}, "shortest_distances_of_other_pairs_Å": {"Al–Al": 3.98}, "lowest_mixture_of_other_formulas": [{"formula": "Pd5Al", "space_group": "Pnma", "share_of_atoms": 0.452, "formation_energy_eV_per_atom": -0.463, "structure_is_from": "the Materials Project"}, {"formula": "Pd17Se15", "space_group": "Pm-3m", "share_of_atoms": 0.305, "formation_energy_eV_per_atom": -0.375, "structure_is_from": "the Materials Project"}, {"formula": "Pd13Al5", "space_group": "C2/m", "share_of_atoms": 0.243, "formation_energy_eV_per_atom": -0.714, "structure_is_by_analogy": true}], "energy_above_that_mixture_meV_per_atom": 14}, "notes_on_the_results": {"notes": ["The relaxed crystal is itself among the listed phases, one built by analogy with a form of Pd₅InSe.", "No lower state came from starting with parallel spins."]}, "run_times": {"relaxation_and_ground_state": ["The learned potential PET-MAD, first guess at the structure, which DFT may not use (7 atoms): 10 s on 4 vCPUs (AMD EPYC).", "r²SCAN single point, 5 runs (7 atoms): from 7 s (294 k-points, light settings) to 13 s (810 k-points) on 4 vCPUs (AMD EPYC), summing to 50 s.", "r²SCAN relaxation (7 atoms, 384 k-points, 4 steps): 14 s on 4 vCPUs (AMD EPYC).", "r²SCAN relaxation (7 atoms, 810 k-points, 5 steps): 8 s on 16 vCPUs (AMD EPYC).", "r²SCAN single point with band energies (7 atoms, 384 k-points, bands at 205 k-points): 16 s on 4 vCPUs (AMD EPYC).", "Together these used 8.1 vCPU-minutes."]}}